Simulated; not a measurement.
{"formula": "La6P5", "space_group": "C2/m", "property": "phonon-limited electrical resistivity", "method": {"name": "An attempt at harmonic phonons and their coupling to each spin's electrons by linear response in PBEsol, without spin–orbit coupling, and then at the Boltzmann equation with the spins held as they came out, whose result our own script scales to the converged plasma energies", "program": "dft"}, "notes": ["Magnons and disorder of the spins are left out. They add to the resistivity and mix the two spins' currents, the more so the nearer the ordering temperature is, which isn't calculated here.", "The second relaxation and the linear response have no dispersion forces.", "These numbers are for spins that are held in order, which can itself make directions differ. If the real crystal orders only below 300 K, or not at all, then at 300 K its current isn't polarised, and any disordered moments may scatter more than the phonons do.", "It's in PBEsol since we don't run r²SCAN's linear response on magnets.", "The remaining notes are on the crystal's structure and ground state.", "r²SCAN+rVV10 can give a metal moments that are too large, or that the real one lacks, and can choose the wrong order."], "caution": "Some of these results are doubtful; see the notes after them.", "values": {"resistivity_300K_microohm_cm": null}, "structure": {"cell": {"a": 7.364, "b": 12.74, "c": 7.364, "beta": 109.51}, "sites": [["La", "4i", 0.2402, 0, 0.7585], ["La", "8j", 0.2421, 0.1727, 0.2449], ["P", "2a", 0, 0, 0], ["P", "4g", 0, 0.334, 0], ["P", "4h", 0, 0.1666, 0.5]], "relaxed_in": "r²SCAN+rVV10", "starting_structure": "a calculated one from the Alexandria database"}, "ground_state": {"method": "r²SCAN+rVV10", "program": "dft", "energy_above_hull_meV_per_atom": 0, "magnetic_order": "ferromagnetic", "kind_of_order_is_decided_in_this_method": false}, "notes_on_the_results": {"notes": ["No value is given. PBEsol loses or turns 207% of its moments, so the response would be of another state than the ground state's. Either state may be the real one.", "The run's numbers follow all the same. They may be far off.", "The DFT code relaxed the crystal again in PBEsol, starting from the ground state's magnetic order, where its volume is 3.3% smaller. The moments within its atoms' spheres are 3% above the ground state's, and its net moment is 1.11 μB per formula unit, against the ground state's 1.06. Linear response gave its harmonic phonons and their coupling to each spin's electrons, on a mesh that stands for a supercell 12 Å wide.", "With the spins held as they came out, the Boltzmann equation gives a perfect crystal 32.1 μΩ cm from phonons at 300 K, as the inverse of its mean conductivity. Its principal values are 29.9, 31.9 and 35.0. The mean free path, weighted by the current, is 9.86 nm.", "Carriers, in PBEsol: those of one spin have a plasma energy of 1.92 eV and 0.20 states per eV per atom, with λ = 0.21 and λ_tr = 0.23. Those of the other have a plasma energy of 1.93 eV and 0.20 states per eV per atom, with λ = 0.18 and λ_tr = 0.20. λ_tr counts each collision by how much it turns the current.", "By Ziman's formula, each spin's conductivity goes as its plasma energy squared over λ_tr. If only phonons scatter, and no collision flips a spin, the current's spin polarisation is then 7% in size in the mean over directions, and up to 18% along the best one. It has no sign, since neither spin is clearly the majority.", "By Drude's formula, the resistivity is scaled from the plasma energies on the Fermi surface's mesh to the converged ones. On half as many points along each axis of that mesh, it differs by up to 2%. For any spin that carries much of the current, the full mesh's density of states is within 3% of the converged one. The phonons' own mesh wasn't refined. The phonons were calculated directly at none of the wavevectors that would double the primitive cell, so an instability there could be missed.", "The remaining notes are on the crystal's structure and ground state.", "The magnetic order is undecided, since a rougher run with opposed spins, which are slight within the atomic spheres, ended near or below parallel spins and wasn't followed up."], "on_the_method": {"known_error": "It leaves out magnons and disorder of the spins, and in our tests it gave 0.24 to 0.79 times the measured resistivities of seven magnets that are ordered at 300 K, and Fe's current a polarisation of 21%, against 77% measured in a film (arXiv:2412.20531). Those runs had passed the checks that this one failed."}}, "run_times": {"this_property": ["PBEsol single point (11 atoms, 3×3×3 k-mesh, spin-polarised): 18 s on 4 vCPUs (Intel Xeon).", "PBEsol single point (11 atoms, 288 k-points, spin-polarised): 35 s on 16 vCPUs (Intel Xeon).", "PBEsol relaxation (11 atoms, 5×5×5 k-mesh, spin-polarised, 5 steps): 27 s on 16 vCPUs (Intel Xeon).", "PBEsol DFPT electron–phonon coupling with its ground state and Boltzmann resistivity (11 atoms, 135 k-points, 5-point q-mesh, 2,560-point fine k- and q-mesh, spin-polarised): 47 min on 60 vCPUs (Intel Xeon).", "Together these used 47 vCPU-hours."]}}